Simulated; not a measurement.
{"formula": "C13H17ClN4O3", "space_group": "P-1", "property": "orbital make-up of the electronic states", "method": {"name": "r²SCAN+rVV10, with Löwdin's projections of the states", "program": "our DFT code", "known_error": "In our tests on 61 crystals, our DFT code and VASP agreed within 0.05 eV on a centre and 1 point on a share nine times in ten, but another choice of orbitals often changes a share by 10 to 60% of itself, and typically moves a centre by 0.1 eV, or by 0.3 for an early metal's d and 0.7 for a metal's p."}, "notes": ["Our DFT code projects the states on free atoms' orbitals, made orthogonal by Löwdin's method, and our own script averages over energy, so counts and shares are approximate.", "A shell's centre is the mean energy of the middle 80% of its filled states, over all its element's atoms, and its marks are the means around their 10% and 90% points. Its count includes its share of the bonds, so a formally empty shell has one too.", "Energies are from the valence-band top, and states are counted down to −12 eV. A shell may have gaps between its marks, so its centre is a mean and needn't be a level. Weight in a distant band can pull a mark far out, and the centre too.", "The shares of the highest filled and the lowest empty state are means over any states that are degenerate with them. Those within 0.3 eV can differ, since a flatter band nearby can outweigh that state.", "The rest of the states lies in shells that aren't named, such as most elements' outer s, or in no orbital, as between the atoms.", "The remaining notes are on the crystal's structure and ground state.", "In a crystal of molecules, the gap in r²SCAN+rVV10 was typically 35 to 45% narrower than by G₀W₀ in our tests."], "caution": "Some of these results are doubtful; see the notes after them.", "structure": {"cell": {"a": 6.994, "b": 9.888, "c": 9.857, "alpha": 84, "beta": 80.09, "gamma": 89.2}, "sites": [["C", "2i", 0.1434, 0.1016, 0.2544], ["C", "2i", 0.189, 0.7828, 0.3481], ["C", "2i", 0.2174, 0.6581, 0.4218], ["C", "2i", 0.2221, 0.8953, 0.4133], ["C", "2i", 0.2482, 0.0959, 0.4849], ["C", "2i", 0.2487, 0.4421, 0.9174], ["C", "2i", 0.2775, 0.8851, 0.546], ["C", "2i", 0.277, 0.6437, 0.5513], ["C", "2i", 0.2959, 0.3463, 0.0368], ["C", "2i", 0.3023, 0.1031, 0.1272], ["C", "2i", 0.3066, 0.7577, 0.6148], ["C", "2i", 0.3159, 0.2788, 0.7634], ["C", "2i", 0.3618, 0.1727, 0.8753], ["H", "2i", 0.0132, 0.0516, 0.2363], ["H", "2i", 0.1027, 0.2045, 0.2783], ["H", "2i", 0.0944, 0.4339, 0.911], ["H", "2i", 0.1034, 0.1954, 0.0123], ["H", "2i", 0.1481, 0.7883, 0.2463], ["H", "2i", 0.1618, 0.2747, 0.7546], ["H", "2i", 0.2086, 0.3703, 0.1339], ["H", "2i", 0.2429, 0.2055, 0.4812], ["H", "2i", 0.2785, 0.5469, 0.9328], ["H", "2i", 0.2969, 0.5433, 0.6018], ["H", "2i", 0.3106, 0.004, 0.0872], ["H", "2i", 0.3182, 0.0715, 0.8573], ["H", "2i", 0.345, 0.7491, 0.7173], ["H", "2i", 0.4034, 0.2592, 0.6649], ["H", "2i", 0.444, 0.1309, 0.1484], ["H", "2i", 0.4501, 0.3502, 0.0433], ["H", "2i", 0.5158, 0.1755, 0.8823], ["O", "2i", 0.1077, 0.5473, 0.2559], ["O", "2i", 0.2206, 0.4249, 0.4191], ["O", "2i", 0.3635, 0.4118, 0.7903], ["N", "2i", 0.1803, 0.5358, 0.3615], ["N", "2i", 0.2056, 0.0332, 0.377], ["N", "2i", 0.2543, 0.2032, 0.0138], ["N", "2i", 0.2916, 0.0123, 0.5878], ["Cl", "2i", 0.1819, 0.8121, 0.9789]], "relaxed_in": "r²SCAN+rVV10", "starting_structure": "a measured one from the Crystallography Open Database"}, "values": {"filled_shells": {"C 2p": {"electrons_per_atom": 2.7, "centre_eV": -5.04, "lower_mark_eV": -9.0, "upper_mark_eV": -1.3}, "H 1s": {"electrons_per_atom": 0.7, "centre_eV": -5.47, "lower_mark_eV": -10.1, "upper_mark_eV": -2.7}, "O 2p": {"electrons_per_atom": 4.4, "centre_eV": -3.42, "lower_mark_eV": -8.2, "upper_mark_eV": -0.8}, "N 2p": {"electrons_per_atom": 3.0, "centre_eV": -5.54, "lower_mark_eV": -9.9, "upper_mark_eV": -0.9}, "Cl 3p": {"electrons_per_atom": 5.7, "centre_eV": -0.43, "lower_mark_eV": -1.3, "upper_mark_eV": -0.2}}, "shares_within_0.3_eV_of_the_valence_band_top_percent": {"Cl 3p": 38, "C 2p": 37, "N 2p": 13, "O 2p": 9, "H 1s": 2, "the rest": 1}, "shares_within_0.3_eV_of_the_conduction_band_bottom_percent": {"O 2p": 40, "C 2p": 29, "N 2p": 27, "the rest": 3}, "shares_of_the_highest_filled_state_percent": {"C 2p": 83, "O 2p": 7, "N 2p": 6, "Cl 3p": 2, "the rest": 1}, "shares_of_the_lowest_empty_state_percent": {"O 2p": 40, "C 2p": 30, "N 2p": 26, "the rest": 3}}, "ground_state": {"method": "r²SCAN+rVV10", "program": "our DFT code", "energy_above_hull_meV_per_atom": 287, "magnetic_order": "none"}, "notes_on_the_results": {"notes": ["What a shell has below the lowest energy that is counted, as in the 2s bands of N, O and F, is left out, so its count can be short. That limit may run through a band here, so the marks and centres of H 1s may depend on it."]}, "run_times": {"this_property": ["Our DFT code, r²SCAN+rVV10 single point with density of states (76 atoms, 36 k-points, 288-point k-mesh for the density of states): 2.3 min on 16 vCPUs (AMD EPYC)."]}}